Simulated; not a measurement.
{"formula": "VSe2", "space_group": "P-6m2", "property": "band gap", "method": {"name": "HSE06, without phonons or spin–orbit coupling", "program": "dft", "known_error": "In our tests on 44 magnetic insulators of 3d metals, HSE06 missed the measured gap, mostly an edge of absorption, by 0.7 eV on average, and was usually too wide."}, "notes": ["The least direct gap is taken within one spin.", "HSE06 can open a false gap in a magnetic chalcogenide, pnictide or intermetallic compound of V, Cr, Fe, Co or Ni that is really a metal, or make a real gap far too wide: in one of our tests three times the measured one.", "The remaining notes are on the crystal's structure and ground state.", "r²SCAN+rVV10 can choose the wrong magnetic order, or give one to a crystal that really has none."], "caution": "The crystal's structure or ground state is in some doubt; see the notes after the results.", "structure": {"cell": {"a": 3.337, "c": 25.547}, "sites": [["V", "1a", 0, 0, 0], ["V", "1d", "1/3", "2/3", 0.5], ["V", "2g", 0, 0, 0.2498], ["Se", "2g", 0, 0, 0.4381], ["Se", "2h", "1/3", "2/3", 0.0619], ["Se", "2i", "2/3", "1/3", 0.188], ["Se", "2i", "2/3", "1/3", 0.3118]], "relaxed_in": "r²SCAN+rVV10", "starting_structure": "a guess, made by putting other elements into a known structure and scaling its cell"}, "values": {"band_gap_eV": 0.63, "gap_type": "indirect", "valence_top_at": "Γ", "conduction_bottom_at": "H", "least_direct_gap_eV": 0.83, "least_direct_gap_at": "K"}, "ground_state": {"method": "r²SCAN+rVV10", "program": "dft", "energy_above_hull_meV_per_atom": 6, "band_gap_eV": 0.27, "magnetic_order": "ferrimagnetic", "kind_of_order_is_decided_in_this_method": false}, "notes_on_the_results": {"notes": ["Both edges belong to the spin of the positive moments.", "The remaining notes are on the crystal's structure and ground state.", "The magnetic order is undecided, since the lowest states are too close to rank with confidence. Its opposed V moments are equal, as in an antiferromagnet, and it counts as ferrimagnetic only because no symmetry relates their sites.", "Calculated moments can open a gap as narrow as this crystal's in one that is really a metal, as r²SCAN's do in TaSe₂, though a real gap may also be wider."]}, "run_times": {"this_property": ["HSE06 single point with band energies, 3 runs (12 atoms, 36 k-points, spin-polarised): from 90 s to 2.4 min (both of those: bands at 4 k-points) on 16 vCPUs (Intel Xeon), summing to 6.0 min.", "PBEsol+U single point (12 atoms, 25 k-points, spin-polarised): 32 s on 4 vCPUs (Intel Xeon).", "PBEsol+U search for the lowest filling of the orbitals (12 atoms, 25 k-points, spin-polarised, light settings): 9.5 min on 4 vCPUs (Intel Xeon).", "PBEsol+U single point (12 atoms, 25 k-points, spin-polarised): 21 s on 4 vCPUs (Intel Xeon).", "Together these used 2.3 vCPU-hours."]}}